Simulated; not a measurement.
{"material": "amorphous Ta₅₅Al₃₄Ba₁₁ oxide", "family": "optical oxide films and glasses", "design": {"base": "Ta", "second": "Ba", "second_percent": 11, "third": "Al", "third_percent": 34, "fourth": null, "fourth_percent": 0}, "nominal_atomic_percent": {"Al": 11.35, "Ba": 3.67, "O": 66.61, "Ta": 18.36}, "method": "One cell of this glass, which learned potentials quenched from the melt and DFT then relaxed. One cell's values scatter about the glass's. Springs kept the hot anions from pairing. So fast a quench leaves more disorder than a real glass has, and the composition may really crystallise or unmix. VASP then calculated the cells in r²SCAN+rVV10 at one k-point, without spin. A cell counts as relaxed if no force is over 0.15 eV/Å. A learned potential proposes how the ions follow a strain or a field, and directions in which it slides are pinned. That can leave one cell's modulus a fifth too high. The moduli are Voigt's averages, an upper bound. Neighbours are counted within 1.32 times the cation's usual distance to its three nearest anions, and their means are over the cations. The mean bond length averages each kind of bond's median. The formation energy is from the elements' crystals and molecules, whose runs had their own cutoff and k-meshes, with no correction. The electrons' responses are plain r²SCAN's. The spectrum is of independent electrons on a finer mesh, with the empty bands raised by HSE06's shift. Tauc's line is fitted where α is 30,000 to 200,000 per cm, and no gap is given where it ends well below the cells' lowest transitions. The index is at 633 nm, from ε∞ in a finite field, with that spectrum's dispersion.", "check_against_measurements": {"summary": "Against measurements on dense films and bulk glasses of oxides and oxynitrides, this method's mean error, and its root-mean-square error in a change, were: density 1% low and 5% (45 cases); Young's modulus 18% low and 21% (29 cases); index 1% high and 3% (34 cases); dielectric constant κ 3% low and 37% (76 cases); Tauc gap 13% low and 23% (31 cases, and 1 with no value). Over amorphous materials of all sorts, they were 1% high and 2% for 50 bond lengths, and 1% high and 13% for 53 coordination numbers. No formation energy or thermal conductivity was compared.", "properties": {"density": {"bar": "met", "least_change_taken_as_resolved": "12%"}, "Young's modulus": {"bar": "missed, with an error in a change of 21% (23% among films), against a bar of 11% and 64% for predicting no change", "least_change_taken_as_resolved": "26%"}, "refractive index": {"bar": "missed, with an error in a change of 4.1% among films, against a bar of 3.5% and 19% for predicting no change", "least_change_taken_as_resolved": "7%"}, "dielectric constant κ": {"bar": "missed, with an error in a change of 37% (45% among films), against a bar of 15% and 90% for predicting no change", "least_change_taken_as_resolved": "57%"}, "Tauc gap": {"bar": "missed, with an error in a change of 23%, against a bar of 9% and 39% for predicting no change", "least_change_taken_as_resolved": "26%"}, "mean bond length": {"bar": "missed, with an error in a change of 2.7% among films, against a bar of 2% and 22% for predicting no change", "least_change_taken_as_resolved": "4%"}, "mean coordination number": {"bar": "missed, with an error in a change of 13% (15% among films), against a bar of 10% and 69% for predicting no change", "least_change_taken_as_resolved": "17%"}}}, "atoms_in_the_cell": {"Al": 11, "Ba": 4, "O": 68, "Ta": 19}, "density_g_per_cm3": 6.046, "youngs_modulus_gpa": 68.494, "mean_coordination": 5.353, "mean_bond_length_angstrom": 2.093, "formation_energy_ev_per_atom": -3.121, "static_dielectric_constant": 11.939, "refractive_index": 1.875, "tauc_gap_ev": 4.88, "bulk_modulus_gpa": 50.098, "shear_modulus_gpa": 26.921, "electronic_dielectric_constant": 3.405, "hse06_gap_between_levels_at_gamma_ev": 4.641, "failures": [], "structure_from_the_learned_potential": {"cubic_cell_side_angstrom": 11.525, "positions_angstrom": {"Al": [[6.675, 10.078, 5.724], [0.21, 1.689, 3.106], [7.152, 3.447, 2.933], [7.201, 11.191, 9.961], [7.81, 3.389, 6.102], [6.507, 6.016, 9.325], [4.207, 5.237, 0.01], [7.236, 8.661, 8.498], [4.53, 8.022, 10.746], [9.239, 5.096, 4.832], [1.42, 4.614, 8.248]], "Ba": [[4.039, 7.756, 7.173], [1.309, 1.205, 6.707], [0.984, 5.824, 0.833], [9.712, 9.489, 0.131]], "O": [[1.297, 8.313, 7.787], [3.503, 6.627, 10.828], [3.663, 2.614, 6.065], [1.635, 10.148, 2.688], [10.067, 7.094, 1.629], [3.399, 0.815, 4.182], [8.678, 6.618, 4.3], [2.068, 8.766, 5.271], [0.704, 8.067, 11.073], [10.107, 0.411, 0.845], [5.986, 2.576, 0.413], [7.881, 1.698, 2.316], [6.427, 10.704, 2.282], [4.996, 8.597, 0.813], [8.251, 3.667, 4.365], [11.037, 9.701, 9.281], [0.856, 2.558, 4.474], [3.21, 3.798, 11.284], [10.025, 4.083, 8.658], [5.65, 11.51, 9.236], [9.993, 7.085, 9.681], [6.177, 9.266, 7.201], [4.302, 0.541, 1.326], [5.815, 5.039, 10.814], [10.646, 6.806, 7.191], [1.554, 1.237, 2.092], [8.322, 10.722, 5.314], [9.425, 9.559, 3.018], [6.337, 9.003, 4.38], [6.102, 3.006, 6.043], [7.253, 0.306, 0.058], [1.398, 6.274, 5.653], [2.603, 4.642, 3.873], [1.571, 7.3, 2.735], [4.354, 2.781, 8.668], [8.643, 0.291, 9.156], [8.047, 5.234, 9.886], [10.769, 2.819, 2.167], [8.695, 4.919, 6.528], [9.325, 2.798, 10.946], [10.833, 8.656, 4.96], [7.55, 9.504, 10.029], [1.529, 3.047, 9.102], [5.845, 5.061, 8.003], [5.977, 4.768, 3.271], [3.068, 5.042, 7.815], [7.99, 3.951, 1.335], [5.752, 2.124, 3.345], [8.656, 2.243, 7.074], [4.272, 7.474, 3.506], [7.296, 7.896, 1.979], [0.803, 3.954, 6.74], [8.766, 9.459, 7.724], [3.907, 5.402, 1.706], [7.735, 6.941, 8.139], [3.687, 9.247, 9.754], [5.749, 0.108, 5.625], [0.869, 5.892, 9.288], [10.887, 10.818, 6.453], [7.4, 2.626, 9.502], [2.917, 0.702, 10.288], [3.204, 11.095, 7.535], [10.784, 1.15, 8.485], [5.758, 7.596, 9.495], [4.524, 5.398, 5.56], [4.021, 9.914, 3.024], [10.804, 0.396, 3.888], [10.9, 4.968, 4.316]], "Ta": [[0.249, 7.692, 9.391], [3.089, 2.562, 9.934], [7.294, 3.729, 11.037], [9.297, 5.85, 8.317], [4.546, 4.182, 7.024], [9.287, 2.289, 8.826], [1.022, 4.388, 4.929], [6.224, 0.932, 1.462], [2.93, 0.08, 2.543], [9.998, 10.729, 8.154], [4.311, 5.532, 3.517], [5.734, 8.987, 2.554], [4.985, 1.645, 5.039], [10.009, 10.442, 4.674], [0.479, 7.762, 6.161], [2.52, 8.621, 3.469], [3.892, 10.988, 9.185], [9.435, 2.027, 1.159], [8.925, 7.727, 2.856]]}}, "structure_relaxed_by_dft": {"cubic_cell_side_angstrom": 11.384, "positions_angstrom": {"Al": [[6.663, 10.035, 5.751], [0.167, 1.73, 3.025], [7.15, 3.378, 2.906], [7.176, 11.182, 9.932], [7.678, 3.371, 6.036], [6.415, 5.911, 9.209], [4.117, 5.13, 0.008], [7.059, 8.566, 8.512], [4.413, 7.893, 10.651], [9.117, 5.041, 4.761], [1.356, 4.535, 8.178]], "Ba": [[3.906, 7.713, 7.039], [1.342, 1.081, 6.385], [0.871, 5.644, 0.842], [9.494, 9.268, 0.174]], "O": [[1.291, 8.24, 7.696], [3.379, 6.504, 10.685], [3.556, 2.574, 6.007], [1.668, 9.938, 2.368], [10.083, 7.095, 1.831], [3.266, 0.807, 4.101], [8.324, 6.443, 4.214], [1.879, 8.854, 5.069], [0.73, 7.959, 11.022], [10.201, 0.255, 0.884], [5.785, 2.49, 0.256], [7.789, 1.632, 2.389], [6.35, 10.563, 2.025], [4.907, 8.372, 0.882], [8.218, 3.564, 4.331], [10.936, 9.613, 9.231], [0.823, 2.677, 4.323], [3.041, 3.734, 11.279], [9.952, 4.041, 8.532], [5.575, 0.138, 9.354], [9.86, 7.062, 9.594], [6.055, 9.254, 7.203], [4.22, 0.532, 1.185], [5.703, 4.929, 10.636], [10.453, 6.844, 7.069], [1.502, 1.264, 2.005], [8.352, 10.736, 5.562], [9.166, 9.734, 2.972], [6.492, 9.019, 4.334], [5.981, 2.98, 5.899], [7.509, 0.559, 0.122], [1.346, 6.374, 5.594], [2.641, 4.599, 3.83], [1.736, 7.085, 2.68], [4.207, 2.739, 8.633], [8.635, 0.249, 9.05], [7.967, 5.149, 9.785], [10.463, 2.721, 2.096], [8.587, 4.879, 6.464], [9.264, 2.665, 10.733], [10.393, 8.356, 4.624], [7.333, 9.463, 10.028], [1.418, 2.995, 9.057], [5.857, 4.87, 7.912], [5.968, 4.647, 3.355], [3.004, 5.01, 7.772], [7.845, 3.827, 1.26], [5.608, 2.066, 3.183], [8.536, 2.196, 6.939], [4.344, 7.455, 3.577], [7.39, 7.923, 1.99], [0.775, 3.948, 6.639], [8.634, 9.239, 7.778], [4.041, 5.401, 1.702], [7.592, 6.858, 8.067], [3.618, 9.142, 9.669], [5.691, 0.137, 5.522], [0.797, 5.805, 9.205], [10.966, 10.09, 6.346], [7.346, 2.538, 9.277], [2.727, 0.601, 10.13], [3.267, 10.948, 7.373], [10.691, 1.041, 8.073], [5.653, 7.487, 9.407], [4.463, 5.396, 5.568], [4.043, 9.868, 3.053], [10.875, 0.417, 4.029], [10.766, 5.062, 4.213]], "Ta": [[0.288, 7.634, 9.326], [2.954, 2.482, 9.916], [7.19, 3.615, 10.834], [9.19, 5.813, 8.222], [4.457, 4.107, 6.98], [9.249, 2.222, 8.649], [1.024, 4.472, 4.863], [6.121, 0.979, 1.445], [2.869, 0.077, 2.404], [9.918, 10.503, 7.999], [4.333, 5.493, 3.522], [5.757, 8.847, 2.542], [4.86, 1.626, 4.923], [9.881, 10.339, 4.606], [0.368, 7.869, 6.048], [2.549, 8.53, 3.348], [3.868, 10.87, 9.07], [9.254, 1.757, 1.037], [8.961, 7.737, 3.068]]}}, "run_times": ["melt and quench on the learned potential PET-MAD-S 1.6 (with VASP's single points, to correct its pressure), 6 runs (99 to 102 atoms): 6,246 to 14,477 s each on 4 vCPUs (AMD EPYC).", "r²SCAN+rVV10 relaxation in VASP, 6 runs (99 to 102 atoms): 476 to 2,094 s each on 16 vCPUs (AMD EPYC, Intel Xeon).", "r²SCAN response to a field in VASP, 4 runs (99 to 102 atoms): 2,259 to 3,225 s each on 16 vCPUs (AMD EPYC).", "r²SCAN+rVV10 force constants in VASP, 4 runs (99 to 102 atoms): 674 to 1,006 s each on 16 vCPUs (AMD EPYC, Intel Xeon).", "r²SCAN+rVV10 elastic constants in VASP, 6 runs (99 to 102 atoms): 828 to 1,656 s each on 16 vCPUs (AMD EPYC, Intel Xeon).", "HSE06 levels in VASP, 4 runs (99 to 102 atoms): 289 to 474 s each on 16 vCPUs (AMD EPYC, Intel Xeon).", "r²SCAN optical spectrum in VASP, 4 runs (99 to 102 atoms): 721 to 909 s each on 16 vCPUs (AMD EPYC, Intel Xeon)."]}